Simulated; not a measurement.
{"formula": "Pb3ZrTi2O9", "space_group": "Cm", "property": "infrared spectrum", "method": {"name": "r²SCAN, from the harmonic vibrations at Γ and the Born charges", "program": "dft", "known_error": "In our tests of r²SCAN on 200 measured infrared and Raman lines of 41 crystals, half of the frequencies were within 1.6% and nine in ten within 7%, soft ones worst, but no intensity was compared with a measurement."}, "notes": ["By symmetry, the optical modes are 25A′ + 17A″, seen in both Raman and infrared spectra.", "Only a few kinds of bond are examined in naming a mode's motion, so it may also stretch others.", "The lines are at their harmonic, transverse frequencies. Stability away from Γ wasn't calculated. Intensities are areas, averaged over directions and for a mole of the formula as it's written. A relative one has the largest as 100. Brackets give the direction of the field that is absorbed. Only the main shares of the kinetic energy are given.", "r²SCAN can greatly overstate the polar distortion of a salt of Pb or Bi, and the frequencies and the static permittivity may then be well off.", "The values leave out spin–orbit coupling.", "The remaining notes are on the crystal's structure and ground state.", "The gap in r²SCAN is typically 20 to 30% too narrow, by our tests."], "values": {"infrared_active_lines": 42, "strongest_line_cm-1": 208, "its_intensity_km_per_mol": 3453, "total_intensity_km_per_mol": 22588, "highest_polar_longitudinal_frequency_cm-1": 821, "lines": [{"frequency_cm-1": 34, "symmetry": "A′ (⊥ b)", "relative_intensity": 14, "raman_active": true, "kinetic_energy": "Pb 81%"}, {"frequency_cm-1": 49, "symmetry": "A″ (∥ b)", "relative_intensity": 12, "raman_active": true, "kinetic_energy": "Pb 82%"}, {"frequency_cm-1": 55, "symmetry": "A″ (∥ b)", "relative_intensity": 3, "raman_active": true, "kinetic_energy": "Pb 90%"}, {"frequency_cm-1": 64, "symmetry": "A′ (⊥ b)", "relative_intensity": 2, "raman_active": true, "kinetic_energy": "Pb 87%"}, {"frequency_cm-1": 69, "symmetry": "A′ (⊥ b)", "relative_intensity": 8, "raman_active": true, "kinetic_energy": "Pb 83%"}, {"frequency_cm-1": 72, "symmetry": "A″ (∥ b)", "relative_intensity": 29, "raman_active": true, "kinetic_energy": "Pb 49%, O 37%"}, {"frequency_cm-1": 78, "symmetry": "A′ (⊥ b)", "relative_intensity": 0, "raman_active": true, "kinetic_energy": "Pb 92%"}, {"frequency_cm-1": 88, "symmetry": "A′ (⊥ b)", "relative_intensity": 17, "raman_active": true, "kinetic_energy": "Pb 60%, O 24%"}, {"frequency_cm-1": 132, "symmetry": "A″ (∥ b)", "relative_intensity": 0, "raman_active": true, "kinetic_energy": "O 92%"}, {"frequency_cm-1": 142, "symmetry": "A′ (⊥ b)", "relative_intensity": 4, "raman_active": true, "kinetic_energy": "O 48%, Zr 28%, Pb 21%"}, {"frequency_cm-1": 146, "symmetry": "A″ (∥ b)", "relative_intensity": 0, "raman_active": true, "kinetic_energy": "O 94%"}, {"frequency_cm-1": 154, "symmetry": "A′ (⊥ b)", "relative_intensity": 1, "raman_active": true, "kinetic_energy": "O 68%, Ti 21%"}, {"frequency_cm-1": 160, "symmetry": "A′ (⊥ b)", "relative_intensity": 15, "raman_active": true, "kinetic_energy": "O 54%, Pb 23%, Ti 22%"}, {"frequency_cm-1": 181, "symmetry": "A″ (∥ b)", "relative_intensity": 1, "raman_active": true, "kinetic_energy": "O 98%"}, {"frequency_cm-1": 199, "symmetry": "A″ (∥ b)", "relative_intensity": 9, "raman_active": true, "kinetic_energy": "O 91%"}, {"frequency_cm-1": 208, "symmetry": "A″ (∥ b)", "relative_intensity": 100, "raman_active": true, "kinetic_energy": "O 49%, Zr 31%, Ti 18%"}, {"frequency_cm-1": 212, "symmetry": "A′ (⊥ b)", "relative_intensity": 30, "raman_active": true, "kinetic_energy": "Zr 52%, O 35%"}, {"frequency_cm-1": 219, "symmetry": "A′ (⊥ b)", "relative_intensity": 70, "raman_active": true, "kinetic_energy": "O 55%, Zr 26%, Ti 18%"}, {"frequency_cm-1": 241, "symmetry": "A′ (⊥ b)", "relative_intensity": 25, "raman_active": true, "kinetic_energy": "O 59%, Ti 37%"}, {"frequency_cm-1": 257, "symmetry": "A″ (∥ b)", "relative_intensity": 0, "raman_active": true, "kinetic_energy": "O 95%"}, {"frequency_cm-1": 269, "symmetry": "A′ (⊥ b)", "relative_intensity": 0, "raman_active": true, "kinetic_energy": "O 93%"}, {"frequency_cm-1": 286, "symmetry": "A″ (∥ b)", "relative_intensity": 2, "raman_active": true, "kinetic_energy": "O 96%"}, {"frequency_cm-1": 297, "symmetry": "A″ (∥ b)", "relative_intensity": 5, "raman_active": true, "kinetic_energy": "O 65%, Ti 19%"}, {"frequency_cm-1": 306, "symmetry": "A″ (∥ b)", "relative_intensity": 2, "raman_active": true, "kinetic_energy": "O 49%, Ti 39%"}, {"frequency_cm-1": 314, "symmetry": "A′ (⊥ b)", "relative_intensity": 13, "raman_active": true, "kinetic_energy": "Ti 52%, O 25%, Zr 20%"}, {"frequency_cm-1": 320, "symmetry": "A′ (⊥ b)", "relative_intensity": 5, "raman_active": true, "kinetic_energy": "Ti 48%, O 42%"}, {"frequency_cm-1": 328, "symmetry": "A″ (∥ b)", "relative_intensity": 9, "raman_active": true, "kinetic_energy": "O 69%, Ti 22%"}, {"frequency_cm-1": 352, "symmetry": "A′ (⊥ b)", "relative_intensity": 16, "raman_active": true, "kinetic_energy": "O 87%"}, {"frequency_cm-1": 355, "symmetry": "A′ (⊥ b)", "relative_intensity": 35, "raman_active": true, "kinetic_energy": "O 68%, Ti 30%"}, {"frequency_cm-1": 364, "symmetry": "A″ (∥ b)", "relative_intensity": 3, "raman_active": true, "kinetic_energy": "Ti 54%, O 45%"}, {"frequency_cm-1": 372, "symmetry": "A′ (⊥ b)", "relative_intensity": 16, "raman_active": true, "kinetic_energy": "O 79%, Ti 19%"}, {"frequency_cm-1": 412, "symmetry": "A′ (⊥ b)", "relative_intensity": 2, "raman_active": true, "kinetic_energy": "O 82%, Ti 17%"}, {"frequency_cm-1": 431, "symmetry": "A′ (⊥ b)", "relative_intensity": 2, "raman_active": true, "kinetic_energy": "O 91%"}, {"frequency_cm-1": 461, "symmetry": "A″ (∥ b)", "relative_intensity": 0, "raman_active": true, "kinetic_energy": "O 91%", "motion": "stretches Ti–O"}, {"frequency_cm-1": 505, "symmetry": "A′ (⊥ b)", "relative_intensity": 53, "raman_active": true, "kinetic_energy": "O 96%", "motion": "stretches Ti–O"}, {"frequency_cm-1": 509, "symmetry": "A″ (∥ b)", "relative_intensity": 32, "raman_active": true, "kinetic_energy": "O 97%", "motion": "stretches Ti–O"}, {"frequency_cm-1": 519, "symmetry": "A″ (∥ b)", "relative_intensity": 24, "raman_active": true, "kinetic_energy": "O 98%", "motion": "stretches Ti–O"}, {"frequency_cm-1": 593, "symmetry": "A′ (⊥ b)", "relative_intensity": 22, "raman_active": true, "kinetic_energy": "O 88%"}, {"frequency_cm-1": 636, "symmetry": "A′ (⊥ b)", "relative_intensity": 2, "raman_active": true, "kinetic_energy": "O 78%, Ti 21%", "motion": "stretches Ti–O"}, {"frequency_cm-1": 658, "symmetry": "A′ (⊥ b)", "relative_intensity": 65, "raman_active": true, "kinetic_energy": "O 81%, Ti 19%", "motion": "stretches Ti–O"}, {"frequency_cm-1": 789, "symmetry": "A′ (⊥ b)", "relative_intensity": 0, "raman_active": true, "kinetic_energy": "O 91%", "motion": "stretches Ti–O"}, {"frequency_cm-1": 808, "symmetry": "A′ (⊥ b)", "relative_intensity": 3, "raman_active": true, "kinetic_energy": "O 91%", "motion": "stretches Ti–O"}]}, "structure": {"cell": {"a": 10.277, "b": 5.603, "c": 7.035, "beta": 85.87}, "sites": [["Pb", "2a", 0, 0, 0], ["Pb", "2a", 0.3346, 0, 0.3257], ["Pb", "2a", 0.6577, 0, 0.6918], ["Zr", "2a", 0.976, 0, 0.4957], ["Ti", "2a", 0.3055, 0, 0.8242], ["Ti", "2a", 0.6511, 0, 0.1651], ["O", "2a", 0.1192, 0, 0.6615], ["O", "2a", 0.4409, 0, -0.0332], ["O", "2a", 0.7878, 0, 0.3039], ["O", "4b", 0.0345, 0.2623, 0.297], ["O", "4b", 0.1962, 0.2527, -0.0254], ["O", "4b", 0.358, 0.2449, 0.6414]], "relaxed_in": "r²SCAN", "starting_structure": "a calculated one from the Materials Project"}, "ground_state": {"method": "r²SCAN", "program": "dft", "energy_above_hull_meV_per_atom": 20, "magnetic_order": "none"}, "notes_on_the_results": {"notes": ["The Born charges, as means over directions and each element's atoms, are 3.54 for Pb, 5.93 for Zr, 5.44 for Ti and −3.05 for O. A line's dipole needn't follow from the mean Born charges, since their principal values run from −4.82 to −1.88 for O."]}, "run_times": {"this_property": ["r²SCAN DFPT Γ-point phonons, permittivity and Born charges with their ground state (15 atoms, 48 k-points, further k-points of its own for the field's response): 40 s on 16 vCPUs (AMD EPYC).", "r²SCAN DFPT Γ-point phonons with their ground state (15 atoms, 240 k-points): 98 s on 16 vCPUs (AMD EPYC).", "Together these used 37 vCPU-minutes."]}}